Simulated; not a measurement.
{"material": "amorphous SiO₂/largely crystalline HfO₂ with an oxide layer of 75% Zr and 25% Gd", "family": "dipole layers between amorphous silica and largely crystalline hafnia", "design": {"dopant": "Gd", "codopant": "Zr", "share": 75}, "added_cations_1e14_per_cm2": {"Gd": 1.81, "Zr": 5.44}, "method": "Learned potentials made this structure. NEP89 quenched the two films, and PET-MAD relaxed them, and then, with every mass set to 25 u, melted the middle of the stack at 5000 K, held it at 3200 K for 4.5 ps, cooled it to 1400 K in 9 ps and then to 100 K, and relaxed it. r²SCAN in VASP at 420 eV (PAW, Γ point, dipole correction) then relaxed it for up to 12 steps, towards 0.12 eV/Å. Atoms tagged 0 stayed where the potentials put them, and those tagged 2 moved as one body. A threshold shift is the vacuum step of a blank, which is the same stack with a layer of HfO₂, less this stack's. The learned potential is poor for open 4f shells, so it melted Y in place of Gd, and only the DFT relaxation tells the two apart. There Gd is trivalent, with its 4f electrons held in the core, so their levels are left out of the gap. Our DFT code has no PAW file of Eu, Gd or Yb with 4f in the core, so VASP calculated these cells. The undoped ones are our DFT code's.", "check_against_measurements": "This method missed its check: for six elements, differences between mean shifts were 0.32 V off, where 0.25 was allowed and predicting no change gives 0.44. That supports a large change's direction, and not its size. The other quantities are unchecked. Measured with Gd alone, in other stacks: about −0.35 V from a cap of unknown dose, though +0.11 V without the gate's silicon overlayer (Caraveo-Frescas et al., Applied Physics Letters, 2012). No measured shift was compared for Zr.", "limits": "There is no silicon channel, gate metal or fixed charge, and the layer was put at the interface by hand. The potentials have no explicit long-range electrostatics. PET-MAD's energies favour large dipoles more than r²SCAN's do, so it probably exaggerates differences between layers. The slab's free faces can set its gap. The melt's height is fixed by an assumed volume for each oxide, which the added thickness mostly repeats.", "note": "This is one small glass. Its step scatters from glass to glass by 0.6 to 1.2 V, depending on the layer, so only the mean of many is a prediction. A state's shares are of its weight inside VASP's PAW spheres, and another division would give other shares.", "zero_of_the_shifts": "The blank only adds HfO₂ to HfO₂, which should shift nothing, yet its vacuum step lies 0.26 ± 0.05 V from that of the stack with no layer, for an unknown cause. So the zero of these shifts is unsure by about that much, and those from the blank were mostly more negative than the measured ones. This layer's mean shift is negative from the blank and positive from the stack with no layer, so the calculation doesn't show which way it moves a threshold.", "threshold_shift_of_all_cells_V": {"mean": -0.094, "standard_error": 0.072, "cells": 128, "mean_from_the_stack_with_no_layer": 0.171}, "r2SCAN": {"vacuum_step_hafnia_less_silica_eV": -2.092, "slab_gap_eV": 4.209, "highest_filled_state_shares": {"O": 0.94, "Si": 0.0, "Hf": 0.0, "Gd": 0.05, "Zr": 0.01}, "lowest_empty_state_shares": {"O": 0.15, "Si": 0.0, "Hf": 0.83, "Gd": 0.0, "Zr": 0.02}, "threshold_shift_V": -0.293, "largest_force_left_eV_per_angstrom": 0.148, "dopants": {"Gd": {"effective_coordination_number": 5.46, "oxygen_bond_angstrom": 2.271, "share_of_its_oxygens_on_Si": 0.42, "share_of_its_oxygens_on_Hf": 0.5}, "Zr": {"effective_coordination_number": 5.06, "oxygen_bond_angstrom": 2.066, "share_of_its_oxygens_on_Si": 0.27, "share_of_its_oxygens_on_Hf": 0.65}}, "Si_O_Si_bridges": 43, "oxygens_on_one_Si": 10, "O_O_bonds": 0}, "structure_from_the_learned_potentials": {"cell_angstrom": [10.5, 10.5, 29.0], "elements": "O Si Si Si O O O Si O O O Si Si O Si O Si Si Si O Si O O Si O O O Si Si O O O O O Si O O Si O O Si O O O O Si O O Si O O O O Si O Si O O O Si Si O O Si O O O O O O O O Hf O O Hf O O O O Hf O O Hf Hf O Hf O O O Hf O Hf O O O O O Hf O Hf O O O Hf O O Hf O O Hf Hf O O Hf O O O O Hf Hf O O O O Hf O Hf O O Hf O O O Hf O O O Hf O Hf O O Hf O Gd O O O Zr O Zr O O O O Zr Zr O O O Zr O O Zr Gd O", "tags": "11100011111001000110111001011001110001011000001100101011000001110010000121212211121221122211111221212111221211112122221122111122221211222222112111111111111111111111111", "positions_angstrom": [[3.347, 4.225, 12.074], [4.393, 4.992, 11.127], [6.43, 7.354, 9.034], [1.159, 3.825, 5.858], [6.919, 7.622, 5.873], [6.469, 1.469, 6.095], [10.042, 4.017, 9.722], [9.199, 2.719, 10.304], [10.231, 0.802, 12.931], [7.822, 10.131, 14.339], [3.606, 9.223, 11.044], [8.874, 3.632, 6.183], [10.361, 4.846, 8.358], [3.114, 3.29, 14.5], [3.841, 4.795, 5.661], [1.033, 4.197, 7.444], [7.846, 0.888, 6.772], [7.075, 0.969, 9.813], [4.577, 9.733, 9.839], [4.77, 3.497, 5.262], [7.123, 6.159, 11.694], [9.879, 1.35, 9.713], [1.645, 9.677, 13.298], [8.081, 8.376, 6.757], [1.217, 0.791, 8.094], [8.582, 5.742, 12.195], [1.856, 8.238, 7.275], [2.888, 9.094, 14.144], [0.345, 0.094, 9.287], [8.982, 2.022, 6.476], [10.392, 9.069, 8.727], [5.867, 5.089, 11.843], [5.595, 8.502, 9.759], [6.881, 7.644, 12.402], [2.26, 1.358, 6.992], [3.602, 4.779, 7.26], [3.718, 9.927, 8.485], [10.151, 2.418, 13.133], [2.317, 4.683, 5.069], [7.587, 2.518, 10.026], [2.349, 4.011, 13.309], [7.567, 8.204, 8.316], [1.594, 2.268, 5.843], [10.159, 4.002, 5.231], [4.715, 6.122, 5.34], [6.066, 3.047, 6.145], [3.946, 6.547, 10.925], [7.655, 0.037, 11.013], [0.318, 7.854, 7.75], [0.245, 6.421, 8.524], [0.979, 10.258, 10.758], [8.157, 9.908, 6.216], [1.096, 3.096, 12.853], [4.162, 3.597, 8.203], [9.24, 2.894, 11.898], [3.102, 7.749, 11.644], [7.372, 3.883, 5.621], [3.384, 2.216, 7.804], [7.768, 0.681, 8.358], [3.17, 9.232, 7.108], [5.41, 7.195, 6.35], [4.267, 4.14, 9.726], [7.118, 6.358, 10.064], [0.467, 10.012, 12.278], [5.585, 6.609, 7.864], [2.811, 0.039, 6.215], [5.456, 0.633, 9.917], [9.612, 7.793, 6.63], [8.996, 4.578, 7.506], [4.389, 8.449, 6.418], [5.712, 3.369, 7.717], [1.543, 7.432, 11.55], [4.291, 10.463, 23.502], [10.229, 6.947, 15.02], [5.763, 10.464, 22.118], [3.28, 10.405, 19.79], [2.998, 8.721, 23.875], [8.284, 6.962, 21.923], [4.482, 1.892, 16.528], [7.161, 0.061, 18.25], [0.718, 5.176, 18.566], [8.287, 3.463, 21.924], [7.203, 1.812, 16.316], [4.291, 3.464, 23.505], [6.875, 5.216, 22.409], [7.11, 8.693, 20.199], [8.635, 6.945, 19.841], [5.758, 6.965, 22.115], [0.192, 1.713, 23.926], [0.192, 8.715, 23.928], [5.877, 1.853, 17.988], [4.559, 10.138, 17.86], [8.57, 3.378, 19.826], [4.802, 6.954, 18.27], [9.593, 8.824, 19.734], [3.038, 10.464, 21.917], [5.439, 8.712, 23.93], [1.936, 8.688, 20.218], [9.543, 3.463, 23.506], [9.698, 5.168, 20.041], [1.625, 5.218, 22.403], [7.204, 1.751, 20.296], [9.908, 3.53, 18.102], [1.958, 1.698, 20.236], [1.628, 1.716, 22.402], [0.507, 6.967, 22.112], [9.602, 9.033, 16.731], [6.878, 1.714, 22.41], [1.861, 1.809, 16.453], [7.218, 3.478, 18.285], [8.715, 3.161, 16.336], [8.397, 0.011, 19.891], [5.763, 3.465, 22.118], [4.456, 5.22, 20.136], [1.627, 8.716, 22.401], [0.512, 10.465, 22.112], [0.19, 5.215, 23.928], [5.436, 5.215, 23.931], [4.657, 3.738, 18.094], [3.392, 3.39, 19.881], [9.541, 6.964, 23.505], [8.289, 10.458, 21.925], [1.922, 5.251, 20.252], [1.147, 4.839, 16.536], [2.003, 6.85, 18.153], [0.718, 1.783, 18.207], [3.036, 3.466, 21.921], [9.546, 10.462, 23.504], [8.25, 5.216, 23.879], [8.252, 1.716, 23.88], [8.156, 10.355, 16.276], [2.996, 5.22, 23.874], [7.048, 8.573, 16.549], [4.482, 1.646, 19.614], [6.877, 8.714, 22.408], [3.032, 6.973, 21.919], [0.511, 3.466, 22.113], [3.0, 1.717, 23.874], [4.288, 6.966, 23.503], [5.44, 1.714, 23.931], [3.308, 7.008, 19.784], [9.662, 1.222, 16.996], [8.25, 8.713, 23.881], [5.979, 8.634, 18.41], [1.709, 5.473, 13.755], [10.44, 6.61, 12.785], [7.181, 5.181, 20.296], [9.797, 8.833, 12.37], [3.602, 5.521, 15.973], [3.253, 0.326, 16.396], [4.459, 8.754, 19.978], [3.124, 3.618, 16.436], [8.208, 5.109, 16.175], [9.722, 1.538, 19.732], [3.856, 10.299, 14.574], [2.346, 8.574, 15.639], [8.686, 7.064, 16.373], [5.903, 5.27, 18.704], [3.497, 7.87, 13.272], [1.913, 10.48, 18.194], [9.518, 2.836, 14.556], [1.921, 6.413, 15.605], [7.333, 6.838, 18.323], [2.037, 3.46, 18.397], [7.841, 9.363, 12.569], [0.664, 8.632, 18.225], [9.885, 6.722, 18.05]]}, "structure_after_r2SCAN": {"cell_angstrom": [10.5, 10.5, 29.0], "elements": "O Si Si Si O O O Si O O O Si Si O Si O Si Si Si O Si O O Si O O O Si Si O O O O O Si O O Si O O Si O O O O Si O O Si O O O O Si O Si O O O Si Si O O Si O O O O O O O O Hf O O Hf O O O O Hf O O Hf Hf O Hf O O O Hf O Hf O O O O O Hf O Hf O O O Hf O O Hf O O Hf Hf O O Hf O O O O Hf Hf O O O O Hf O Hf O O Hf O O O Hf O O O Hf O Hf O O Hf O Gd O O O Zr O Zr O O O O Zr Zr O O O Zr O O Zr Gd O", "tags": "11100011111001000110111001011001110001011000001100101011000001110010000121212211121221122211111221212111221211112122221122111122221211222222112111111111111111111111111", "positions_angstrom": [[3.515, 3.981, 11.975], [4.5, 4.884, 11.107], [6.441, 7.333, 9.025], [1.159, 3.825, 5.858], [6.919, 7.622, 5.873], [6.469, 1.469, 6.095], [10.068, 4.005, 9.724], [9.269, 2.685, 10.332], [10.218, 0.585, 12.846], [8.072, 9.958, 14.297], [3.651, 9.132, 11.068], [8.874, 3.632, 6.183], [10.361, 4.846, 8.358], [3.428, 3.022, 14.37], [3.841, 4.795, 5.661], [1.033, 4.197, 7.444], [7.846, 0.888, 6.772], [7.112, 0.932, 9.834], [4.591, 9.705, 9.839], [4.77, 3.497, 5.262], [7.156, 6.097, 11.662], [9.925, 1.309, 9.75], [1.667, 9.524, 13.308], [8.081, 8.376, 6.757], [1.217, 0.791, 8.094], [8.608, 5.649, 12.137], [1.856, 8.238, 7.275], [2.914, 8.908, 14.111], [0.383, 0.068, 9.287], [8.982, 2.022, 6.476], [10.392, 9.069, 8.727], [5.947, 4.998, 11.848], [5.595, 8.467, 9.754], [6.907, 7.572, 12.37], [2.26, 1.358, 6.992], [3.602, 4.779, 7.26], [3.718, 9.927, 8.485], [10.367, 2.19, 13.066], [2.317, 4.683, 5.069], [7.652, 2.469, 10.123], [2.553, 3.644, 13.191], [7.567, 8.204, 8.316], [1.594, 2.268, 5.843], [10.159, 4.002, 5.231], [4.715, 6.122, 5.34], [6.066, 3.047, 6.145], [4.024, 6.431, 10.926], [7.724, -0.046, 10.981], [0.318, 7.854, 7.75], [0.245, 6.421, 8.524], [1.064, 10.174, 10.729], [8.157, 9.908, 6.216], [1.402, 2.602, 12.749], [4.162, 3.597, 8.203], [9.465, 2.872, 11.922], [3.148, 7.63, 11.571], [7.372, 3.883, 5.621], [3.384, 2.216, 7.804], [7.768, 0.681, 8.358], [3.17, 9.232, 7.108], [5.41, 7.195, 6.35], [4.331, 4.114, 9.697], [7.122, 6.31, 10.036], [0.527, 9.821, 12.215], [5.585, 6.609, 7.864], [2.811, 0.039, 6.215], [5.491, 0.587, 9.948], [9.612, 7.793, 6.63], [8.996, 4.578, 7.506], [4.389, 8.449, 6.418], [5.712, 3.369, 7.717], [1.599, 7.335, 11.393], [5.0, 10.233, 23.337], [10.545, 6.679, 14.84], [6.472, 10.234, 21.952], [3.888, 10.204, 19.636], [3.708, 8.491, 23.709], [8.992, 6.733, 21.758], [4.981, 1.728, 16.317], [7.725, -0.174, 18.137], [1.326, 4.977, 18.44], [8.996, 3.234, 21.759], [7.69, 1.571, 16.194], [5.0, 3.234, 23.34], [7.584, 4.987, 22.244], [7.773, 8.499, 20.08], [9.304, 6.766, 19.686], [6.467, 6.735, 21.95], [0.901, 1.484, 23.76], [0.901, 8.485, 23.762], [6.371, 1.61, 17.791], [5.155, 10.009, 17.704], [9.189, 3.162, 19.698], [5.417, 6.734, 18.125], [10.232, 8.624, 19.503], [3.747, 10.235, 21.751], [6.148, 8.483, 23.765], [2.608, 8.481, 20.055], [10.252, 3.234, 23.34], [10.354, 4.978, 19.903], [2.334, 4.988, 22.238], [7.884, 1.509, 20.19], [10.49, 3.333, 17.978], [2.609, 1.487, 20.091], [2.337, 1.486, 22.237], [1.216, 6.737, 21.947], [10.07, 8.785, 16.533], [7.587, 1.484, 22.245], [2.341, 1.63, 16.333], [7.798, 3.16, 18.197], [9.158, 2.943, 16.325], [9.037, -0.194, 19.729], [6.472, 3.235, 21.953], [5.124, 4.992, 19.96], [2.336, 8.486, 22.236], [1.221, 10.236, 21.946], [0.899, 4.986, 23.763], [6.146, 4.985, 23.766], [5.246, 3.545, 17.892], [4.014, 3.211, 19.709], [10.25, 6.735, 23.34], [8.998, 10.228, 21.759], [2.594, 5.001, 20.111], [1.686, 4.629, 16.39], [2.607, 6.596, 18.069], [1.276, 1.596, 18.089], [3.745, 3.236, 21.756], [10.255, 10.232, 23.339], [8.958, 4.987, 23.713], [8.961, 1.486, 23.714], [8.644, 10.121, 16.174], [3.705, 4.99, 23.709], [7.533, 8.343, 16.427], [5.097, 1.463, 19.47], [7.586, 8.485, 22.243], [3.74, 6.744, 21.754], [1.22, 3.237, 21.947], [3.708, 1.487, 23.708], [4.997, 6.736, 23.338], [6.149, 1.484, 23.766], [3.946, 6.789, 19.622], [10.154, 0.987, 16.964], [8.958, 8.484, 23.716], [6.579, 8.433, 18.316], [1.831, 5.082, 13.575], [10.56, 6.354, 12.617], [7.847, 4.935, 20.126], [9.876, 8.63, 12.263], [4.04, 5.344, 15.627], [3.756, 0.189, 16.272], [5.096, 8.561, 19.801], [3.623, 3.478, 16.262], [8.558, 4.868, 16.238], [10.361, 1.342, 19.634], [4.019, 10.023, 14.431], [2.496, 8.318, 15.608], [9.12, 6.841, 16.273], [6.561, 5.044, 18.522], [3.411, 7.612, 13.253], [2.508, 10.316, 18.06], [9.904, 2.675, 14.529], [2.305, 6.148, 15.281], [7.931, 6.696, 18.248], [2.619, 3.265, 18.256], [7.947, 9.251, 12.512], [1.294, 8.413, 17.904], [10.472, 6.484, 17.87]]}, "run_times": ["melt and quench of 2 cells with the learned potential PET-MAD, 64 runs (167 atoms): 2,199 to 8,080 s each on 4 vCPUs (AMD EPYC, Intel Xeon).", "r²SCAN relaxation in VASP, 128 runs (167 atoms): 835 to 5,429 s each on 16 vCPUs (AMD EPYC, Intel Xeon).", "HSE06 single point in VASP, 4 runs (167 atoms): 1,705 to 3,071 s each on 16 vCPUs (AMD EPYC, Intel Xeon)."]}